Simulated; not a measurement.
{"formula": "Cr4AlGeC2", "space_group": "P-6m2", "property": "magnetic ground state among collinear orders", "method": {"name": "r²SCAN", "program": "dft", "known_error": "On metals of V to Ni other than oxides and halides in our tests, it told rightly whether a magnet has a net moment or is an antiferromagnet in 82 of 96, made strong magnets' net moments 14% too large on average, and gave moments to 13 of 22 that have no magnetic order. Its competing phases and elements may have used any of our builds. Put on one zero, their energies agreed within 0.13 meV per atom in nine of ten, but about one magnetic run in fifty ended in another state."}, "notes": ["The moments are spins alone, and a site's is that within a sphere whose radius is about 0.4 of its atom's shortest bond.", "A label such as Cr1 counts that element's sites, in the structure's order.", "r²SCAN puts the magnetic metals Cr, Fe and Co too low in energy beside many of their compounds, so one that has been made can seem unstable, most of all where that element is among its competing phases.", "Plain r²SCAN's moments in the antiferromagnetic metals that we tested were about right where the measured ones are large, but 1 to 2 μB too high where those are about 2 μB or less. Plain r²SCAN also gives moments, small or large, to many metals that have no magnetic order."], "caution": "Some of these results are doubtful; see the notes after them.", "values": {"magnetic_order": "antiferromagnetic", "kind_of_order_is_decided_in_this_method": true, "net_moment_μB_per_formula_unit": 0.0, "site_moments_μB": {"Cr1": [1.46, -1.46], "Cr2": [1.37, -1.37], "Al": [0.03, -0.03], "Ge": [0.05, -0.05], "C": [0.1, -0.1]}, "list_of_orders": [{"order": "the ground state's order (spins opposed in 2/3 of the Cr1–Cr2 pairs at 2.69 Å, none of the Cr1–Cr1 pairs at 3.99 Å and none of the Cr2–Cr2 pairs at 4.16 Å)", "energy_meV_per_magnetic_atom": -33}, {"order": "spins opposed in all of the Cr1–Cr2 pairs at 2.69 Å, none of the Cr1–Cr1 pairs at 3.99 Å and none of the Cr2–Cr2 pairs at 4.16 Å", "energy_meV_per_magnetic_atom": -14.1}, {"order": "parallel spins (0.4 to 1.8 μB on Cr)", "energy_meV_per_magnetic_atom": 0}]}, "structure": {"cell": {"a": 2.905, "c": 12.43}, "sites": [["Cr", "2g", 0, 0, 0.3422], ["Cr", "2h", "1/3", "2/3", 0.1684], ["Al", "1a", 0, 0, 0], ["Ge", "1d", "1/3", "2/3", 0.5], ["C", "2i", "2/3", "1/3", 0.2541]], "relaxed_in": "r²SCAN", "starting_structure": "a calculated one, made by putting other elements into a structure from the Materials Project or the Crystallography Open Database and relaxing it with the learned potential PET-OMat"}, "ground_state": {"method": "r²SCAN", "program": "dft", "energy_above_hull_meV_per_atom": 12}, "notes_on_the_results": {"notes": ["By their coarse meshes of k-points, the list's energies can be several meV off.", "Spins are opposed in 2/3 of the Cr1–Cr2 pairs at 2.73 Å and in 2/3 of the Cr1–Cr1 pairs at 2.90 Å. The spins form alternating (110) layers, 1.5 Å apart.", "This is the lowest state found from 25 collinear starts. The list's distances and energies, per Cr, are from rougher runs with fewer k-points, on the structure relaxed from parallel spins. With the two compared states relaxed and with the full k-points, this state lies 53 meV per Cr below parallel spins. The list leaves out further states, from +0.9 up.", "In its magnetic order, a distortion strains the crystal by up to 0.9% and shifts atoms by up to 0.04 Å, which is averaged out in the structure that is given."]}}